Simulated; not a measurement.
{"formula": "MnZrO4", "space_group": "P2/c", "property": "magnetic ordering temperature, exchange couplings and magnons", "method": {"name": "r²SCAN+U (U = 1.7 eV on Mn) fit to collinear orders' energies, with a classical Monte Carlo", "program": "The DFT code and UppASD 6.0.2", "known_error": "On oxides and fluorides with a U it was mostly too low, and came within a quarter of the measured ordering temperature for 7 of 9 in our first test but only 1 of 11 in a second, where it gave 0.1 to 2 times the measured one, and it was far too high for a ferromagnetic iodide."}, "notes": ["The couplings are from the energies of collinear orders, with the relaxed crystal held. 21 runs were made, in cells of up to 24 atoms. The k-meshes have 40 to 90 points.", "The magnons are from linear spin-wave theory without anisotropy.", "The Curie–Weiss temperature is much rougher than an ordering temperature, and can have the wrong sign where couplings compete.", "A coupling's neighbours are the number of such pairs that an atom of its first site has, on average.", "With the same couplings, quantum spins S would have mean-field and Curie–Weiss temperatures (S + 1)/S times as large as these classical ones.", "With a U the couplings and magnons may still be too strong. Classical spins order too low, which can hide that in the temperature.", "The remaining notes are on the crystal's structure and ground state.", "In our tests on oxides, the gap in r²SCAN with a U missed measured ones by 0.5 eV on average, and was about as often too wide as too narrow.", "r²SCAN+U can choose the wrong magnetic order, or give one to a crystal that really has none."], "structure": {"cell": {"a": 4.779, "b": 5.204, "c": 5.04, "beta": 98.84}, "sites": [["Mn", "2e", 0, 0.1634, 0.25], ["Zr", "2f", 0.5, 0.719, 0.25], ["O", "4g", 0.2313, 0.0794, 0.9832], ["O", "4g", 0.2571, 0.4055, 0.402]], "relaxed_in": "r²SCAN+U (U = 1.7 eV on Mn)", "starting_structure": "a calculated one from the Alexandria database"}, "values": {"neel_temperature_K": 62, "mean_field_temperature_K": 104, "curie_weiss_temperature_K": -91, "model_keeps_the_order": true, "magnon_bandwidth_meV": 19, "fastest_magnon_speed_km_per_s": 6.5, "slowest_magnon_speed_km_per_s": 4.0, "mean_spins_with_what_they_induce_μB": {"Mn": 3.0}, "chief_couplings": [{"pair": "Mn–Mn", "distance_Å": 3.04, "neighbours": 2, "spins": "opposed", "J_meV": -9.6}, {"pair": "Mn–Mn", "distance_Å": 4.32, "neighbours": 2, "spins": "parallel", "J_meV": -0.07}, {"pair": "Mn–Mn", "distance_Å": 4.78, "neighbours": 2, "spins": "opposed", "J_meV": -1.6}, {"pair": "Mn–Mn", "distance_Å": 5.04, "neighbours": 2, "spins": "parallel", "J_meV": 0.38}, {"pair": "Mn–Mn", "distance_Å": 5.2, "neighbours": 2, "spins": "opposed", "J_meV": -0.8}, {"pair": "Mn–Mn", "distance_Å": 5.33, "neighbours": 2, "spins": "parallel", "J_meV": 0.38}, {"pair": "Mn–Mn", "distance_Å": 6.14, "neighbours": 2, "spins": "opposed", "J_meV": -0.29}, {"pair": "Mn–Mn", "distance_Å": 6.39, "neighbours": 2, "spins": "opposed", "J_meV": -0.32}, {"pair": "Mn–Mn", "distance_Å": 7.07, "neighbours": 4, "spins": "parallel", "J_meV": 0.1}]}, "ground_state": {"method": "r²SCAN+U", "program": "dft", "energy_above_hull_meV_per_atom": 44, "magnetic_order": "antiferromagnetic"}, "notes_on_the_results": {"notes": ["They are fitted to E = −Σ J e·e over pairs of unit vectors, so a positive J favours parallel spins. There are 10 couplings, out to 7.2 Å, which take in those of longer bonds. Of the couplings, 1 is too small to tell from none, and taken as none. The fit has no separate term for 2 bonds within that reach, the shortest at 5.98 Å, so their couplings are either missing or taken in by others. The fit misses the energies by 0.06 meV per spin, where those energies span 25 meV per spin.", "All of one atom's couplings add up to: Mn +27.0 meV. In such a sum each counts as positive where it favours this order. In the model, parallel spins lie 25 meV per spin above this order, with the structure held.", "In the model this order is stable against every small turn, so no spiral, canting or other order lies lower."]}, "run_times": {"this_property": ["r²SCAN+U single point, 11 runs (spin-polarised): from 15 s (12 atoms, 90 k-points) to 36 s (24 atoms, 40 k-points) on 4 vCPUs (AMD EPYC), summing to 4.4 min.", "r²SCAN+U single point, 10 runs (24 atoms, spin-polarised): from 8 s (48 k-points) to 14 s (45 k-points) on 16 vCPUs (AMD EPYC), summing to 1.9 min.", "UppASD, classical Heisenberg Monte Carlo temperature scan with the model's ground state and spin waves (4 spins and 40 couplings per cell, supercells of some thousands of spins): 18 s on 16 vCPUs (AMD EPYC).", "Together these used 53 vCPU-minutes."]}}